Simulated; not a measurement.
{"formula": "NdCuW2O8", "space_group": "P-1", "property": "Seebeck coefficient against doping and temperature", "of": {"carriers": "electrons"}, "method": {"name": "Boltzmann equation at a constant relaxation time, on HSE06's bands without spin–orbit coupling, as our own script fitted them to its levels and r²SCAN's", "program": "Our DFT code and BoltzTraP2 26.3.1", "known_error": "In our only tests with gaps over 1 eV in r²SCAN, on three oxides and TiCoSb, whose gaps reach 2.2 eV, it fell short of all 14 measured coefficients, typically by a third. Those tests were with spin–orbit coupling."}, "notes": ["BoltzTraP2 interpolated the bands from 303 k-points that symmetry leaves distinct, and misses further points near the edges by about 1 meV.", "Each mass is that of one parabolic band with as many electrons and the same conductivity or Seebeck coefficient.", "The values without an axis are for grains of all orientations side by side. In so low a symmetry the axes are the conductivity's principal ones, which are found anew at each doping and temperature.", "While one sign of carrier conducts, the coefficient depends on how the relaxation time changes with energy, and not on its length. The second set of values has scattering in proportion to the density of states, which in doped crystals missed measurements by more, nearly always falling short, and sometimes had the wrong sign.", "The highest power factor is sought among the dopings of 10¹⁷ to 10²¹ per cm³ that give the coefficient the carriers' own sign, and leave the Fermi level within 0.5 eV of the gap.", "Doping only moves the Fermi level in the static crystal's bands, which is crude at 10²¹ per cm³. Phonon drag and polarons are left out, and whether the crystal can be so doped or so heated isn't calculated.", "The remaining notes are on the crystal's structure and ground state.", "Nd is calculated as trivalent, with its 4f electrons held in the core, so their moment and levels are left out. Its PAW file is pslibrary's, regenerated with an added f projector that was set by agreement with VASP.", "r²SCAN binds monovalent Cu in oxides too weakly against divalent Cu and the metal, by about 0.1 eV for each Cu atom in our test against measurement. So it makes Cu₂O unstable against CuO and Cu, though the real one is stable.", "r²SCAN puts Cu's and Ag's filled d levels too high, so such a compound's gap is typically 0.8 to 1.5 eV too narrow, and can close.", "The ground state's values with spin–orbit coupling are our DFT code's without it, plus the changes that VASP finds in r²SCAN, since our DFT code can't add it with our PAW files that hold 4f electrons in the core."], "caution": "Some of these results are doubtful; see the notes after them.", "values": {"net_doping_per_cm3": [1e+18, 1e+19, 1e+20, 1e+21], "seebeck_coefficient_microvolt_per_K": {"300 K": [-600, -402, -209, -62], "600 K": [-681, -483, -287, -112], "900 K": [-728, -530, -332, -145]}, "seebeck_coefficient_with_scattering_by_density_of_states_microvolt_per_K": {"300 K": [-566, -368, -176, -31], "600 K": [-638, -440, -243, -64], "900 K": [-679, -481, -284, -94]}, "seebeck_coefficient_by_axis_microvolt_per_K": {"best conducting": {"300 K": [-595, -397, -203, -56], "600 K": [-673, -474, -278, -107], "900 K": [-720, -521, -325, -144]}, "second": {"300 K": [-602, -404, -210, -64], "600 K": [-684, -486, -290, -110], "900 K": [-728, -530, -332, -136]}, "third": {"300 K": [-627, -429, -234, -75], "600 K": [-710, -512, -315, -132], "900 K": [-758, -560, -363, -174]}}, "conductivity_over_relaxation_time_1e18_per_ohm_m_s": {"300 K": [0.018, 0.18, 1.8, 15], "600 K": [0.016, 0.16, 1.6, 14], "900 K": [0.014, 0.14, 1.4, 12]}, "conductivity_over_relaxation_time_by_axis_1e18_per_ohm_m_s": {"best conducting": {"300 K": [0.028, 0.28, 2.7, 21], "600 K": [0.024, 0.24, 2.3, 19], "900 K": [0.02, 0.2, 1.9, 16]}, "second": {"300 K": [0.022, 0.22, 2.2, 19], "600 K": [0.02, 0.2, 2.0, 18], "900 K": [0.017, 0.17, 1.7, 15]}, "third": {"300 K": [0.0047, 0.047, 0.49, 5.7], "600 K": [0.0052, 0.052, 0.53, 5.4], "900 K": [0.0051, 0.051, 0.51, 5.0]}}, "fermi_level_above_the_conduction_band_bottom_eV": {"300 K": [-0.12, -0.06, 0.01, 0.14], "600 K": [-0.29, -0.17, -0.05, 0.12], "900 K": [-0.49, -0.31, -0.13, 0.09]}, "conductivity_mass_in_electron_masses": {"300 K": [1.5, 1.5, 1.6, 1.8], "600 K": [1.7, 1.7, 1.8, 2.0], "900 K": [2.0, 2.0, 2.0, 2.3]}, "seebeck_mass_in_electron_masses": {"300 K": [2.3, 2.3, 2.2, 2.1], "600 K": [2.1, 2.1, 2.1, 2.1], "900 K": [2.0, 2.0, 2.0, 1.9]}, "highest_power_factor_over_relaxation_time_1e10_W_per_m_K2_s": {"300 K": 8.4, "600 K": 19, "900 K": 26}, "doping_at_that_power_factor_per_cm3": {"300 K": 2e+20, "600 K": 5e+20, "900 K": 7e+20}, "seebeck_coefficient_at_that_power_factor_microvolt_per_K": {"300 K": -155, "600 K": -159, "900 K": -174}, "gap_of_these_bands_eV": 2.52}, "structure": {"cell": {"a": 4.984, "b": 6.048, "c": 6.256, "alpha": 109.22, "beta": 92.51, "gamma": 111.18}, "sites": [["Nd", "1a", 0, 0, 0], ["Cu", "1f", 0.5, 0, 0.5], ["W", "2i", 0.2435, 0.4772, 0.6652], ["O", "2i", 0.0266, 0.6879, 0.66], ["O", "2i", 0.0126, 0.2579, 0.7756], ["O", "2i", 0.4641, 0.2976, 0.5224], ["O", "2i", 0.5068, 0.2759, 0.0836]], "relaxed_in": "r²SCAN", "starting_structure": "a calculated one from the Materials Project"}, "ground_state": {"method": "r²SCAN", "program": "our DFT code", "energy_above_hull_meV_per_atom": 35, "magnetic_order_without_4f_moments": "none"}, "notes_on_the_results": {"notes": ["The bands are r²SCAN's, corrected by a fit to HSE06's own levels at 74 k-points. Near the edges the fit misses a point that is left out of it by about 3 meV, on average.", "The bands have a gap of 2.52 eV, against a gap of 1.45 eV in r²SCAN. The 4f electrons of Nd are held in the core. That leaves out their moments, which would scatter the carriers, and their levels, which may lie in the gap and trap them.", "Within 0.3 eV of their bottom, the conduction bands have minima at the zone-boundary point k = (0, 0.5, −0.5) (one valley). Here k is in the reciprocal axes of the conventional cell. Valleys with a barrier of under 15 meV between them count as one.", "These bands leave out spin–orbit coupling, which our DFT code can't give with the PAW files that we made to hold 4f in the core. It would change the coefficient wherever it splits or moves a band's edge. In VASP's r²SCAN, the bands have a gap of 1.42 eV with it, and a gap of 1.46 eV without."]}, "run_times": {"this_property": ["Our DFT code, r²SCAN single point with band energies, 2 runs (12 atoms, 64 k-points): 12 s (bands at 162 k-points) and 13 s (bands at 122 k-points) on 16 vCPUs (Intel Xeon).", "Our DFT code, r²SCAN single point with band energies, 2 runs (12 atoms, 64 k-points): 21 s (bands at 26 k-points) and 24 s (bands at 59 k-points) on 4 vCPUs (Intel Xeon).", "Gaussian-process model of a hybrid's correction to the bands, 3 runs: 1 to 2 s each on 4 vCPUs (AMD EPYC), summing to 4 s.", "Our DFT code, HSE06 single point with band energies, 2 runs (12 atoms, 48 k-points, light settings): 3.4 min (bands at 20 k-points) and 5.4 min (bands at 28 k-points) on 16 vCPUs (Intel Xeon).", "BoltzTraP2, band interpolation and Boltzmann transport (12 atoms, 8 bands, 303 irreducible k-points): 6 s on 4 vCPUs (AMD EPYC).", "BoltzTraP2, band interpolation and search for valleys (12 atoms, 8 bands, 303 irreducible k-points): 2 s on 4 vCPUs (AMD EPYC).", "Together these used 2.5 vCPU-hours."]}}